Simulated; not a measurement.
{"formula": "C16H11Cl2CuN3O2", "space_group": "P-1", "property": "electric field gradients and quadrupole couplings", "method": {"name": "r²SCAN+rVV10", "program": "dft", "known_error": "In our tests on 74 crystals, none a known magnet or with a U, 83 quadrupole couplings lay typically 10% from the measured ones, but small ones can be far off, and in four salts with nearly degenerate d orbitals Fe's Mössbauer splittings were mostly 1.6 to 3 times too large."}, "notes": ["The gradients are for atoms at rest. Vzz is the tensor's principal value of largest size. A coupling is the size of eQVzz/h, for the isotope's tabulated quadrupole moment Q (Stone, IAEA, INDC(NDS)-0833, 2021). A site's number counts its element's sites in the structure's order.", "The gradients are those of the magnetic state, whose order, uneven filling of the orbitals or slight distortion can give a site a gradient or an asymmetry that the structure's symmetry forbids. Where it makes a site's atoms differ, the largest is given. An NQR line leaves out the hyperfine field of that order, which would split it.", "Our tests had no ²H, and no ¹⁴N in a molecule. Where water or a CH₃, NH₃ or NH₄ group turns, a measured coupling is an average, and can be far smaller.", "The remaining notes are on the crystal's structure and ground state.", "r²SCAN binds monovalent Cu in halides too weakly against divalent Cu and the metal, by 0.3 to 0.5 eV for each Cu atom in our tests against measurement. So it makes the real CuCl, CuBr and CuI unstable, and halides with less Cu too stable.", "Without a U, the gap in r²SCAN+rVV10 of a compound with moments on an open d shell can be several times too narrow.", "r²SCAN+rVV10 can choose the wrong magnetic order, or give one to a crystal that really has none."], "caution": "Some of these results are doubtful; see the notes after them.", "structure": {"cell": {"a": 8.279, "b": 9.233, "c": 10.339, "alpha": 83.47, "beta": 85.61, "gamma": 70.65}, "sites": [["Cu", "2i", 0.0846, 0.0995, 0.3782], ["C", "2i", 0.0094, 0.3116, 0.9255], ["C", "2i", 0.0162, 0.1824, 0.0094], ["C", "2i", 0.0792, 0.4104, 0.3352], ["C", "2i", 0.1068, 0.5461, 0.3534], ["C", "2i", 0.1575, 0.3526, 0.8943], ["C", "2i", 0.1691, 0.0939, 0.0672], ["C", "2i", 0.1696, 0.4857, 0.8138], ["C", "2i", 0.2377, 0.5381, 0.4327], ["C", "2i", 0.2696, 0.6826, 0.7458], ["C", "2i", 0.2925, 0.2664, 0.4727], ["C", "2i", 0.3091, 0.2655, 0.958], ["C", "2i", 0.3145, 0.1373, 0.0441], ["C", "2i", 0.3108, 0.535, 0.8163], ["C", "2i", 0.3318, 0.3964, 0.4938], ["C", "2i", 0.3722, 0.7882, 0.7318], ["C", "2i", 0.4662, 0.438, 0.8759], ["O", "2i", 0.3977, 0.5391, 0.1285], ["O", "2i", 0.4572, 0.3018, 0.9406], ["N", "2i", 0.0558, 0.5954, 0.7365], ["N", "2i", 0.116, 0.7174, 0.6971], ["N", "2i", 0.1692, 0.2737, 0.3936], ["H", "2i", 0.0273, 0.6564, 0.3107], ["H", "2i", 0.0988, 0.8486, 0.9689], ["H", "2i", 0.1121, 0.6185, 0.1139], ["H", "2i", 0.1752, -0.0076, 0.1332], ["H", "2i", 0.2608, 0.6444, 0.4464], ["H", "2i", 0.3172, 0.88, 0.7963], ["H", "2i", 0.3612, 0.1531, 0.5178], ["H", "2i", 0.3702, 0.8442, 0.6331], ["H", "2i", 0.4311, 0.0738, 0.0937], ["H", "2i", 0.4345, 0.3833, 0.5577], ["H", "2i", 0.5026, 0.7243, 0.7595], ["Cl", "2i", 0.0415, 0.0768, 0.6363], ["Cl", "2i", 0.3527, 0.9272, 0.3617]], "relaxed_in": "r²SCAN+rVV10", "starting_structure": "a measured one from the Crystallography Open Database"}, "values": {"sites": {"Cu": {"Vzz_1e21_V_per_m2": -10.6, "asymmetry": 0.49, "Vzz_axis": "at 90° to its shortest bond (to N)", "isotope": "63Cu", "quadrupole_coupling_size_MHz": 56.5, "highest_NQR_line_MHz": 29.4}, "C1": {"Vzz_1e21_V_per_m2": 3.08, "asymmetry": 0.41}, "C2": {"Vzz_1e21_V_per_m2": 2.83, "asymmetry": 0.07}, "C3": {"Vzz_1e21_V_per_m2": -2.42, "asymmetry": 0.3}, "C4": {"Vzz_1e21_V_per_m2": 2.68, "asymmetry": 0.5}, "C5": {"Vzz_1e21_V_per_m2": -1.36, "asymmetry": 0.8}, "C6": {"Vzz_1e21_V_per_m2": 3.64, "asymmetry": 0.09}, "C7": {"Vzz_1e21_V_per_m2": -3.03, "asymmetry": 0.3}, "C8": {"Vzz_1e21_V_per_m2": 4.14, "asymmetry": 0.09}, "C9": {"Vzz_1e21_V_per_m2": 2.82, "asymmetry": 0.87}, "C10": {"Vzz_1e21_V_per_m2": -3.47, "asymmetry": 0.98}, "C11": {"Vzz_1e21_V_per_m2": -3.71, "asymmetry": 0.41}, "C12": {"Vzz_1e21_V_per_m2": 2.52, "asymmetry": 0.34}, "C13": {"Vzz_1e21_V_per_m2": 0.67, "asymmetry": 0.47}, "C14": {"Vzz_1e21_V_per_m2": 2.82, "asymmetry": 0.06}, "C15": {"Vzz_1e21_V_per_m2": 1.54, "asymmetry": 0.45}, "C16": {"Vzz_1e21_V_per_m2": -3.47, "asymmetry": 0.42}, "O1": {"Vzz_1e21_V_per_m2": -14.0, "asymmetry": 0.16, "isotope": "17O", "quadrupole_coupling_size_MHz": 8.67, "highest_NQR_line_MHz": 2.59}, "O2": {"Vzz_1e21_V_per_m2": 15.7, "asymmetry": 0.21, "isotope": "17O", "quadrupole_coupling_size_MHz": 9.72, "highest_NQR_line_MHz": 2.89}, "N1": {"Vzz_1e21_V_per_m2": -8.16, "asymmetry": 0.45, "isotope": "14N", "quadrupole_coupling_size_MHz": 4.03, "highest_NQR_line_MHz": 3.48}, "N2": {"Vzz_1e21_V_per_m2": 8.65, "asymmetry": 0.41, "isotope": "14N", "quadrupole_coupling_size_MHz": 4.28, "highest_NQR_line_MHz": 3.64}, "N3": {"Vzz_1e21_V_per_m2": -5.26, "asymmetry": 0.22, "isotope": "14N", "quadrupole_coupling_size_MHz": 2.6, "highest_NQR_line_MHz": 2.09}, "H1": {"Vzz_1e21_V_per_m2": 2.81, "asymmetry": 0.06, "isotope": "2H", "quadrupole_coupling_size_MHz": 0.194, "highest_NQR_line_MHz": 0.149}, "H2": {"Vzz_1e21_V_per_m2": 2.9, "asymmetry": 0.05, "isotope": "2H", "quadrupole_coupling_size_MHz": 0.2, "highest_NQR_line_MHz": 0.153}, "H3": {"Vzz_1e21_V_per_m2": 2.77, "asymmetry": 0.06, "isotope": "2H", "quadrupole_coupling_size_MHz": 0.192, "highest_NQR_line_MHz": 0.146}, "H4": {"Vzz_1e21_V_per_m2": 2.78, "asymmetry": 0.03, "isotope": "2H", "quadrupole_coupling_size_MHz": 0.192, "highest_NQR_line_MHz": 0.146}, "H5": {"Vzz_1e21_V_per_m2": 2.73, "asymmetry": 0.04, "isotope": "2H", "quadrupole_coupling_size_MHz": 0.189, "highest_NQR_line_MHz": 0.143}, "H6": {"Vzz_1e21_V_per_m2": 2.78, "asymmetry": 0.05, "isotope": "2H", "quadrupole_coupling_size_MHz": 0.192, "highest_NQR_line_MHz": 0.146}, "H7": {"Vzz_1e21_V_per_m2": 2.72, "asymmetry": 0.06, "isotope": "2H", "quadrupole_coupling_size_MHz": 0.188, "highest_NQR_line_MHz": 0.144}, "H8": {"Vzz_1e21_V_per_m2": 2.71, "asymmetry": 0.04, "isotope": "2H", "quadrupole_coupling_size_MHz": 0.188, "highest_NQR_line_MHz": 0.142}, "H9": {"Vzz_1e21_V_per_m2": 2.88, "asymmetry": 0.05, "isotope": "2H", "quadrupole_coupling_size_MHz": 0.199, "highest_NQR_line_MHz": 0.152}, "H10": {"Vzz_1e21_V_per_m2": 2.87, "asymmetry": 0.05, "isotope": "2H", "quadrupole_coupling_size_MHz": 0.198, "highest_NQR_line_MHz": 0.151}, "H11": {"Vzz_1e21_V_per_m2": 2.79, "asymmetry": 0.03, "isotope": "2H", "quadrupole_coupling_size_MHz": 0.193, "highest_NQR_line_MHz": 0.146}, "Cl1": {"Vzz_1e21_V_per_m2": 12.4, "asymmetry": 0.76, "isotope": "35Cl", "quadrupole_coupling_size_MHz": 24.6, "highest_NQR_line_MHz": 13.4}, "Cl2": {"Vzz_1e21_V_per_m2": 14.5, "asymmetry": 0.14, "isotope": "35Cl", "quadrupole_coupling_size_MHz": 28.6, "highest_NQR_line_MHz": 14.4}}}, "ground_state": {"method": "r²SCAN+rVV10", "program": "dft", "energy_above_hull_meV_per_atom": 270, "magnetic_order": "antiferromagnetic"}, "notes_on_the_results": {"notes": ["By Löwdin's projections, Cu's d orbitals hold 9.37 electrons, and dxy + dx²−y² − (dxz + dyz)/2 − dz² is −0.52, with z along the axis of Vzz. These counts move charge from anions to cations, so they compare only between sites with like neighbours, and to about 0.03 electron. A positive imbalance makes Vzz more positive, but uneven p orbitals, which aren't counted, often outweigh it.", "Where the asymmetry is near 1, Vzz's sign and axis say little."]}, "run_times": {"this_property": ["r²SCAN+rVV10 single point with electric field gradients (140 atoms, 32 k-points, spin-polarised): 6.8 min on 16 vCPUs (Intel Xeon).", "r²SCAN+rVV10 single point (140 atoms, 32 k-points, spin-polarised): 9.9 min on 16 vCPUs (Intel Xeon).", "Together these used 4.5 vCPU-hours."]}}